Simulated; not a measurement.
{"formula": "Ba3In4O9", "space_group": "R32", "property": "phonon spectrum", "method": {"name": "harmonic phonons by finite displacements in r²SCAN", "program": "Our DFT code for the forces and phonopy 4.13 for the interpolation, with our own scripts for the force constants and sums", "known_error": "In our tests of r²SCAN, 11 of 136 crystals with a measured structure had an imaginary mode, and in 7 crystals whose lowest mode was at 20i to 73i cm⁻¹, VASP's lay within 9 cm⁻¹ of it."}, "notes": ["The force constants are from frozen waves at 4 distinct wavevectors, on a superlattice that is at least 11 Å across.", "The LO–TO splitting is from Born charges and ε∞ found by perturbation theory in our DFT code with r²SCAN.", "The optical frequencies at Γ are without the shift of the longitudinal modes.", "The zone's boundary is listed only where a wave doubles the cell.", "The dispersion's lines are in the reciprocal axes of the conventional cell, and run from Γ up to the wave that doubles the primitive cell. A point with * is interpolated, which is least sure for the lowest branches, and can make a real mode imaginary. At ζ = 0 the longitudinal modes have their shift for that direction.", "A negative frequency is an imaginary one.", "Wavevectors q are in the reciprocal axes of the conventional cell.", "The remaining notes are on the crystal's structure and ground state.", "The gap of an oxide of Zn, Cd, In or tetravalent Sn in r²SCAN is often half the real one."], "caution": "Some of these results are doubtful; see the notes after them.", "values": {"has_imaginary_modes": true, "most_imaginary_frequency_cm-1": -35, "most_imaginary_at": "q = (0, 0, 3/2)", "highest_frequency_cm-1": 678, "optical_frequencies_at_gamma_cm-1": [-25, 58, 75, 75, 82, 82, 109, 109, 114, 124, 127, 136, 136, 143, 143, 150, 150, 161, 183, 188, 188, 226, 227, 227, 239, 239, 239, 265, 265, 289, 302, 302, 315, 315, 413, 436, 442, 442, 502, 502, 536, 536, 593, 629, 675], "highest_longitudinal_frequency_at_gamma_cm-1": 678, "frequencies_at_zone_boundary_cm-1": {"q = (0, 0, 3/2)": [-35, 34, 34, 53, 57, 57, 102, 102, 107, 107, 108, 109, 114, 114, 120, 132, 158, 162, 162, 177, 177, 181, 185, 191, 191, 219, 219, 233, 233, 264, 278, 278, 279, 279, 323, 323, 412, 436, 448, 459, 459, 476, 476, 543, 543, 624, 639, 677], "q = (1/2, 0, 1/2)": [13, 39, 55, 65, 77, 81, 83, 86, 93, 104, 117, 125, 127, 140, 143, 155, 163, 164, 170, 178, 179, 189, 208, 218, 232, 237, 240, 250, 256, 258, 274, 278, 297, 320, 342, 352, 381, 383, 408, 455, 476, 534, 542, 552, 558, 590, 639, 656], "q = (0, 1/2, 1)": [21, 25, 55, 62, 78, 81, 84, 94, 98, 110, 118, 118, 125, 140, 150, 156, 160, 163, 174, 177, 189, 194, 215, 221, 232, 233, 234, 245, 265, 269, 276, 277, 285, 298, 349, 353, 390, 392, 405, 438, 502, 534, 538, 545, 575, 582, 631, 655]}, "dispersion_cm-1": {"(ζ, 0, 0)": {"ζ = 0": [-25, 0, 0, 0, 58, 75, 82, 82, 85, 109, 113, 114, 124, 127, 135, 136, 143, 148, 150, 154, 161, 183, 188, 188, 226, 227, 231, 239, 239, 255, 265, 289, 301, 302, 315, 315, 365, 413, 436, 442, 465, 502, 502, 536, 593, 604, 629, 675], "ζ = 3/4*": [14, 35, 49, 69, 74, 86, 88, 96, 98, 103, 105, 112, 119, 130, 134, 143, 156, 167, 171, 175, 189, 192, 195, 202, 203, 223, 238, 242, 252, 268, 270, 283, 286, 301, 315, 340, 398, 406, 419, 458, 476, 493, 518, 543, 567, 608, 632, 667], "ζ = 1*": [-31, 26, 28, 55, 62, 63, 83, 96, 101, 108, 108, 111, 115, 121, 129, 132, 156, 159, 160, 167, 175, 180, 184, 193, 194, 220, 224, 233, 237, 261, 270, 273, 287, 289, 321, 323, 411, 436, 449, 451, 454, 485, 485, 542, 542, 625, 638, 677], "ζ = 3/2": [21, 25, 55, 62, 78, 81, 84, 94, 98, 110, 118, 118, 125, 140, 150, 156, 160, 163, 174, 177, 189, 194, 215, 221, 232, 233, 234, 245, 265, 269, 276, 277, 285, 298, 349, 353, 390, 392, 405, 438, 502, 534, 538, 545, 575, 582, 631, 655]}, "(ζ, ζ, 0)": {"ζ = 0": [-25, 0, 0, 0, 58, 75, 82, 82, 85, 109, 113, 114, 124, 127, 135, 136, 143, 148, 150, 154, 161, 183, 188, 188, 226, 227, 231, 239, 239, 255, 265, 289, 301, 302, 315, 315, 365, 413, 436, 442, 465, 502, 502, 536, 593, 604, 629, 675], "ζ = 1/3*": [28, 60, 64, 71, 73, 80, 83, 91, 98, 112, 120, 124, 136, 142, 145, 158, 161, 165, 169, 180, 187, 190, 219, 221, 228, 238, 246, 253, 256, 261, 270, 282, 291, 305, 357, 358, 374, 388, 399, 452, 496, 515, 551, 552, 575, 580, 644, 644], "ζ = 1/2": [21, 25, 55, 62, 78, 81, 84, 94, 98, 110, 118, 118, 125, 140, 150, 156, 160, 163, 174, 177, 189, 194, 215, 221, 232, 233, 234, 245, 265, 269, 276, 277, 285, 298, 349, 353, 390, 392, 405, 438, 502, 534, 538, 545, 575, 582, 631, 655]}, "(0, 0, ζ)": {"ζ = 0": [-19, 0, 0, 0, 70, 75, 75, 82, 82, 109, 109, 114, 127, 129, 135, 135, 143, 143, 150, 150, 161, 183, 188, 188, 226, 227, 227, 239, 239, 239, 265, 265, 302, 302, 315, 315, 410, 436, 442, 442, 450, 502, 502, 536, 536, 629, 633, 678], "ζ = 3/4*": [-27, 20, 21, 54, 66, 67, 69, 91, 97, 109, 109, 113, 119, 126, 127, 133, 152, 156, 160, 160, 169, 181, 184, 193, 202, 223, 225, 234, 238, 256, 267, 271, 291, 294, 319, 321, 411, 436, 447, 449, 450, 491, 491, 540, 540, 626, 636, 677], "ζ = 3/2": [-35, 34, 34, 53, 57, 57, 102, 102, 107, 107, 108, 109, 114, 114, 120, 132, 158, 162, 162, 177, 177, 181, 185, 191, 191, 219, 219, 233, 233, 264, 278, 278, 279, 279, 323, 323, 412, 436, 448, 459, 459, 476, 476, 543, 543, 624, 639, 677]}}, "density_of_states": {"bin_width_cm-1": 40, "percent_of_modes": [3, 8, 12, 12, 11, 8, 10, 6, 3, 4, 3, 3, 3, 5, 3, 3, 2], "percent_imaginary": 0.2}, "mean_frequency_cm-1": null, "zero_point_energy_meV_per_atom": null, "vibrational_entropy_J_per_K_mol_atoms": null, "isochoric_heat_capacity_J_per_K_mol_atoms": null}, "structure": {"cell": {"a": 5.91, "c": 24.476}, "sites": [["Ba", "3a", 0, 0, 0], ["Ba", "6c", 0, 0, 0.4196], ["In", "6c", 0, 0, 0.1593], ["In", "6c", 0, 0, 0.2822], ["O", "9d", 0.4595, 0, 0], ["O", "18f", 0.0129, 0.5396, 0.4434]], "relaxed_in": "r²SCAN", "starting_structure": "a calculated one, made by putting other elements into a structure from the Materials Project or the Crystallography Open Database and relaxing it with the learned potential PET-OMat"}, "ground_state": {"method": "r²SCAN", "program": "our DFT code", "energy_above_hull_meV_per_atom": 18, "magnetic_order": "none"}, "notes_on_the_results": {"notes": ["There are imaginary modes at 2 of the 4 wavevectors that were calculated. The lowest calculated mode is 35i cm⁻¹ at q = (0, 0, 3/2). It has 100% of its kinetic energy on O, and moves the atoms mostly perpendicular to c. O moves furthest. So the crystal would distort at 0 K, unless zero-point motion prevents it. Heat can make such a structure stable, which harmonic phonons can't show.", "The sums over the modes don't count as values, since they need every mode to be real. With every imaginary mode, which is 0.2% of all, taken as a real one of the same size, the sums over the zone give a mean frequency of 259 cm⁻¹, a zero-point energy of 48.1 meV per atom, and at 298 K an entropy of 27.8 and a heat capacity of 21.3 J/(K·mol of atoms)."]}, "run_times": {"this_property": ["Our DFT code, r²SCAN single point (16 atoms, 128 k-points): 22 s on 4 vCPUs (AMD EPYC).", "Our DFT code, r²SCAN single point, 78 runs: from 13 s (16 atoms, 128 k-points) to 81 s (32 atoms, 64 k-points) on 16 vCPUs, summing to 35 min.", "Our DFT code, r²SCAN DFPT permittivity and Born charges with their ground state (16 atoms, 108 k-points, further k-points of its own for the field's response): 25 s on 16 vCPUs (AMD EPYC).", "phonopy, phonon spectrum and thermal properties from given force constants (16 atoms): 9 s on 4 vCPUs (Intel Xeon).", "phonopy, phonon density of states from given force constants (16 atoms): 4 s on 4 vCPUs (Intel Xeon).", "phonopy, phonon dispersion from given force constants (16 atoms): 1 s on 4 vCPUs (Intel Xeon).", "Together these used 9.4 vCPU-hours."]}}